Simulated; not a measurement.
{"formula": "Ag2GeSiS4", "space_group": "Pmn2_1", "property": "Pockels effect", "method": {"name": "r²SCAN perturbation theory for χ⁽²⁾, the Raman tensors, the Born charges and the vibrations at Γ, in a clamped cell at 0 K and at low optical frequency", "program": "The DFT code, with our own scripts for combining those by Veithen, Gonze and Ghosez's formula", "known_error": "In our tests on ten bulk crystals with gaps over 1.5 eV in r²SCAN, a main entry was typically 16% from the measured one and 0.6 to 1.3 times it, but three or four times off against films of AlN and GaN, and other entries were rougher."}, "notes": ["r is in Voigt's notation, with x, y and z along a, b and c. Symmetry gives the entries that aren't listed, and all change sign in the inverted crystal.", "Each largest value is over all polarisations of the light and directions of the field. The field's sense, which isn't given, is the one that makes r positive, and its parts' signs follow that.", "A field E changes the refractive index n by −n³rE/2.", "The remaining notes are on the crystal's structure and ground state.", "r²SCAN puts Cu's and Ag's filled d levels too high, so such a compound's gap is typically 0.6 to 1.1 eV too narrow, and can close."], "structure": {"cell": {"a": 8.786, "b": 6.511, "c": 6.09}, "sites": [["Ag", "4b", 0.2518, 0.1948, 0], ["Ge", "2a", 0, 0.2856, 0.4673], ["Si", "2a", 0, 0.6555, 0.9978], ["S", "2a", 0, 0.3481, 0.8667], ["S", "2a", 0, 0.6392, 0.3556], ["S", "4b", 0.2039, 0.8063, 0.9109]], "relaxed_in": "r²SCAN", "starting_structure": "a calculated one from the Alexandria database"}, "values": {"largest_r_pm_per_V": 9.8, "largest_n3r_pm_per_V": 218, "largest_n3r_over_the_permittivity_along_the_field_pm_per_V": 6.08, "of_the_largest_r": {"light_polarised": "at θ = 45° from z and φ = 0° from x", "field": "along a", "electrons_part_pm_per_V": 0.96, "ions_part_pm_per_V": 8.83, "clamped_permittivity_along_the_field": 48.2, "vibrations_that_give_most": [{"frequency_cm-1": 87, "part_pm_per_V": 6.39, "kinetic_energy": "49% on S, 31% on Ge and 15% on Ag"}, {"frequency_cm-1": 59, "part_pm_per_V": 1.66, "kinetic_energy": "79% on Ag and 13% on S"}]}, "of_the_largest_n3r_over_the_permittivity": {"light_polarised": "at θ = 54° from z and φ = 8° from x", "field": "at θ = 67° from z and φ = 61° from x", "refractive_index": 2.847, "r_pm_per_V": 4.37, "electrons_part_pm_per_V": 0.43, "ions_part_pm_per_V": 3.94, "clamped_permittivity_along_the_field": 16.6, "vibrations_that_give_most": [{"frequency_cm-1": 87, "part_pm_per_V": 2.64, "kinetic_energy": "49% on S, 31% on Ge and 15% on Ag"}, {"frequency_cm-1": 59, "part_pm_per_V": 0.69, "kinetic_energy": "79% on Ag and 13% on S"}]}, "r_pm_per_V": {"r51": 9.8, "r13": 1.38, "r42": 1.37, "r33": -1.27, "r23": 1.03}, "electrons_parts_pm_per_V": {"r51": 0.97, "r13": 0.74, "r42": 0.61, "r33": -1.62, "r23": 0.71}, "ions_parts_pm_per_V": {"r51": 8.83, "r13": 0.64, "r42": 0.76, "r33": 0.35, "r23": 0.32}, "refractive_indices_for_light_polarised": {"along a": 3.005, "along b": 2.445, "along c": 2.623}}, "ground_state": {"method": "r²SCAN", "program": "dft", "energy_above_hull_meV_per_atom": 40, "magnetic_order": "none"}, "notes_on_the_results": {"notes": ["The electrons' response keeps r²SCAN's own gap, which is about 2.2 eV on its k-mesh, though a mesh can miss the band edges. The cell is clamped, as above its acoustic resonances, so the part that a piezoelectric strain adds is left out.", "The product n³r is largest for about the same light and field as r."]}, "run_times": {"this_property": ["r²SCAN DFPT Raman tensors and χ⁽²⁾ with their ground state (16 atoms, 48 k-points, 567-point k-mesh for the density and further k-points of its own for the field's response): 11 min on 16 vCPUs (AMD EPYC).", "r²SCAN DFPT Γ-point phonons, permittivity and Born charges with their ground state (16 atoms, 54 k-points, 567-point k-mesh for the density and further k-points of its own for the field's response): 2.6 min on 16 vCPUs (AMD EPYC).", "Together these used 3.7 vCPU-hours."]}}